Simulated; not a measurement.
{"formula": "Rb3Tm(BO3)2", "space_group": "P-3m1", "property": "refractive index and optical absorption", "method": {"name": "r²SCAN by independent particles, moved to HSE06's gap, without excitons, local fields, phonons or spin–orbit coupling", "program": "our DFT code", "known_error": "We have no test with 4f electrons held in the core, and in our tests on 54 other crystals with direct gaps over 1.2 eV, it missed the refractive index measured below the gap by 3% on average."}, "notes": ["The 4f electrons of Tm are held in the core, so every transition from or to them is missing, and the real crystal can absorb light below these onsets.", "The remaining notes are on the crystal's structure and ground state.", "Tm is calculated as trivalent, with its 4f electrons held in the core, so their moment and levels are left out. Its PAW file is pslibrary's, regenerated with an added f projector that was set by agreement with VASP.", "Tm's empty 4f level may really lie below the conduction band, and narrow the gap.", "The gap in r²SCAN is usually too narrow, unless a real 4f level lies inside it."], "values": {"refractive_index_at_long_wavelengths": 1.65, "electronic_permittivity": 2.71, "refractive_index_at_589_nm": 1.66, "refractive_index_at_589_nm_by_polarisation": {"across c": 1.68, "along c": 1.63}, "birefringence_at_long_wavelengths": 0.041, "birefringence_at_589_nm": 0.043, "abbe_number": 60, "onset_of_direct_absorption_at_1_per_μm_eV": 5.41, "onset_above_band_gap_eV": 1.06, "onset_of_direct_absorption_at_10_per_μm_eV": 7.76, "direct_absorption_at_589_nm_per_μm": 0, "efficiency_of_an_ideal_solar_cell_0.5_μm_thick_by_direct_absorption_percent": 0.0}, "structure": {"cell": {"a": 5.561, "c": 7.039}, "sites": [["Rb", "1a", 0, 0, 0], ["Rb", "2d", "1/3", "2/3", 0.243], ["Tm", "1b", 0, 0, 0.5], ["B", "2d", "1/3", "2/3", 0.6846], ["O", "6i", 0.1892, 0.8108, 0.6851]], "relaxed_in": "r²SCAN", "starting_structure": "a calculated one from the Alexandria database"}, "ground_state": {"method": "r²SCAN", "program": "our DFT code", "energy_above_hull_meV_per_atom": 0, "magnetic_order_without_4f_moments": "none"}, "notes_on_the_results": {"notes": ["Every transition is moved up by 1.06 eV, which makes the least direct gap 4.34 eV, as in HSE06. That is also its band gap.", "The transition across r²SCAN's least direct gap, at Γ, is forbidden or nearly so: its Kane energy 2|p|²/m is under 0.01 eV. The first transition at that point whose mean Kane energy is 1 eV or more lies 0.97 eV higher.", "Direct absorption that is under 1 per μm, but can still matter in a thick piece, begins at the least direct gap of 4.34 eV.", "Some polarisation reaches 1 per μm at 5.35 eV, and at 6.16 eV all of them do, a spread of 0.81 eV. By axis, it is first reached at 5.35 eV across c and 6.16 eV along c.", "Up to 11 eV, the mean ε₂, smoothed by 0.1 eV, has peaks of 2.8 at 8.7 eV and 3.7 at 10.1 eV.", "The onsets share the error of HSE06's gap. In our tests on crystals other than halides to which it gave 4 to 6 eV, HSE06 missed 14 measured band gaps by 0.4 eV on average, nearly always too narrow, and 28 edges of absorption by as much, either way."]}, "run_times": {"this_property": ["Our DFT code, HSE06 single point with band energies (12 atoms, 36 k-points, bands at 2 k-points): 14 s on 16 vCPUs (AMD EPYC).", "Our DFT code, r²SCAN single point with independent-particle optics (12 atoms, 100 k-points, 85 bands, k·p interpolation between the k-points): 40 s on 4 vCPUs (Intel Xeon).", "Our DFT code, r²SCAN single point with independent-particle optics (12 atoms, 100 k-points, 1 k-point for the optics, 26 empty bands): 20 s on 4 vCPUs (Intel Xeon).", "Together these used 7.7 vCPU-minutes."]}}